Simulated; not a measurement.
{"formula": "CuCoS4", "space_group": "P2/m", "property": "optical response and colour of a metal", "method": {"name": "r²SCAN", "program": "dft", "known_error": "In our tests on 21 metals, its reflectance near 633 nm missed the measured one by 4 percentage points in the median, but by 19 to 28 in copper, TiN and AuAl₂, and in an earlier test by 38 in VN."}, "notes": ["The spectrum is that of independent particles, without local fields or spin–orbit coupling. The free electrons' damping isn't calculated, but taken as 0.1 eV. The transitions between bands are smeared by 0.1 eV, and their lifetimes, which would smooth peaks and dips, are left out.", "A reflectance is a flat surface's at normal incidence, and the colour is that of its mirror reflection in daylight. They and ε are means over polarisations. The film is free-standing and has that mean ε, and the sunlight is AM1.5G. The sphere is far smaller than the wavelength, and a value for a range is a mean over photon energy. The dip is the lowest clear local minimum from 390 to 750 nm, and its place is only rough.", "These are the figures of the magnetic order that is given, and can change much with that order. The plasma energy and colour can be far off if the moments are false.", "The lowest plasmon is taken as the first energy at which ε₁ rises through zero with an ε₂ under 2, or under 5 if that zero is sharp. The strongest peak of energy loss can lie far higher. Over 8 eV ε₁ often grazes zero, so the plasmon can be many eV wide, and another zero could have counted. Its energy hasn't been tested against measurement.", "The remaining notes are on the crystal's structure and ground state.", "Without a U, r²SCAN can turn an insulating sulfide or selenide with moments into a metal, as r²SCAN did GaV₄S₈ in our tests, though most such metals had no gap in HSE06 either.", "r²SCAN can give a metal moments that are too large, or that the real one lacks, and can choose the wrong order."], "caution": "The crystal's structure or ground state is in some doubt; see the notes after the results.", "structure": {"cell": {"a": 4.635, "b": 3.55, "c": 5.627, "beta": 90.07}, "sites": [["Cu", "1a", 0, 0, 0], ["Co", "1h", 0.5, 0.5, 0.5], ["S", "2m", 0.1871, 0, 0.6009], ["S", "2n", 0.3312, 0.5, 0.1179]], "relaxed_in": "r²SCAN", "starting_structure": "a calculated one from the Open Quantum Materials Database"}, "values": {"unscreened_plasma_energy_of_free_electrons_eV": 3.78, "least_unscreened_plasma_energy_over_polarisations_eV": 3.3, "polarisation_of_plasmon_and_onset": "in the direction in which the crystal conducts best", "lowest_plasmon_eV": 21.08, "interband_onset_eV": null, "reflectance_percent": {"450 nm": 31, "550 nm": 26, "633 nm": 22, "650 nm": 21}, "permittivity_at_633_nm": {"ε1": 4.3, "ε2": 4.2}, "dip_in_reflectance": {"wavelength_nm": 670, "reflectance_percent": 21}, "interband_ε2": {"0.5 eV": 25, "0.75 eV": 18, "1 eV": 13, "1.25 eV": 8.9, "1.5 eV": 4.9, "2 eV": 4.2, "3 eV": 8.5, "5 eV": 5.4}, "colour_CIELAB": {"L*": 57, "a*": -1, "b*": -7, "C*": 7}, "sunlight_absorbed_by_an_opaque_piece_percent": 59, "daylight_through_a_10_nm_film_percent": 58, "width_of_hyperbolic_range_eV": 0.0, "absorption_of_a_small_sphere_in_water_um2_per_um3": {"400 to 700 nm": 13, "700 to 1350 nm": 16}, "mean_interband_ε2_from_800_to_2500_nm": 14}, "ground_state": {"method": "r²SCAN", "program": "dft", "energy_above_hull_meV_per_atom": 44, "magnetic_order": "ferromagnetic"}, "notes_on_the_results": {"notes": ["The free electrons' plasma energy is 3.78 eV (4.2 nearly perpendicular to the bc plane, 3.7 along b and 3.3 at 3° from c). The plasmon is given for light polarised in the direction in which the crystal conducts best. That polarisation's ε₁ first rises through zero at 1.68 eV, but with an ε₂ of 4.4 that is too damped to count as a plasmon. With such a loss a zero counts only if its width is under a fifth of its energy, and this one's width is 0.55 eV. The lowest zero that is sharp, or has little loss, is the plasmon at 21.08 eV.", "Up to 8 eV, the mean ε₂ of the transitions between bands has a local peak of 8.5 at 3.0 eV. For light polarised in the direction in which the crystal conducts best, the ε₂ of the transitions between bands is already over 1 at 0.3 eV, the lowest energy that is looked at, so no onset is given. A clear window, in which it stays under 1 just above the plasmon, is looked for only where the plasmon lies under 5 eV.", "At 633 nm, depending on the polarisation, the reflectance runs from 19 to 25%, a contrast of 6 points.", "Between 0.5 and 5 eV, a small sphere of it in water absorbs with its most prominent peak at 1.52 eV, where its cross-section for each volume is 28 μm² per μm³ and ε is −2.0 + 4.6i for the polarisation that absorbs most. The sphere's plasmon needs ε₁ near −3.5 and a small ε₂.", "From 7.75 eV to 8 eV, the highest that is looked at, ε₁ is negative for one polarisation and positive for another, and that is the widest of several such stretches. But to count as hyperbolic it has to be larger in size than ε₂ in both, and no such range is 0.05 eV wide. Within that stretch it comes nearest at 7.99 eV, where ε is −1.7 + 9.6i at 17° from a and 1.9 + 5.4i along b.", "The remaining notes are on the crystal's structure and ground state.", "Another structure of this formula, one from the Materials Project in space group P2_1/c, lies 8 meV per atom below the crystal."]}, "run_times": {"this_property": ["r²SCAN single point with independent-particle optics (6 atoms, 1,152 k-points, 576-point k-mesh for the optics, 66 bands, k·p interpolation between the k-points, spin-polarised): 44 s on 16 vCPUs (Intel Xeon)."]}}